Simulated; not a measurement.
{"formula": "Y2Te5O13", "space_group": "P-1", "property": "lattice thermal conductivity", "of": {"temperature_K": 600}, "method": {"name": "the phonons' Boltzmann equation with three-phonon, four-phonon and isotope scattering, and wave-like tunnelling between branches, on forces from r²SCAN+rVV10", "program": "The DFT code, phono3py 4.13 and FourPhonon 1.3, with our own scripts for the force constants", "known_error": "Our test against measurement left out runs that failed such a check."}, "notes": ["The crystal is taken as perfectly ordered, and any mixing of its elements on one kind of site, as in a solid solution, would usually lower the conductivity, and greatly if their masses differ widely.", "An element's sites are numbered in the order in which the structure lists them.", "Wavevectors q are in the reciprocal axes of the conventional cell.", "The values leave out spin–orbit coupling.", "The remaining notes are on the crystal's structure and ground state.", "The gap in r²SCAN+rVV10 is typically 20 to 30% too narrow, by our tests."], "caution": "Some of these results are doubtful; see the notes after them.", "values": {"conductivity_W_per_m_K": null}, "structure": {"cell": {"a": 6.939, "b": 8.597, "c": 10.488, "alpha": 88.82, "beta": 86.72, "gamma": 74.97}, "sites": [["Y", "2i", 0.0028, 0.2632, 0.2627], ["Y", "2i", 0.4474, 0.4724, 0.3206], ["Te", "2i", 0.1233, 0.3472, 0.6072], ["Te", "2i", 0.1555, 0.8047, 0.1353], ["Te", "2i", 0.2743, 0.3941, 0.9818], ["Te", "2i", 0.2915, 0.8812, 0.4712], ["Te", "2i", 0.4333, 0.9041, 0.8035], ["O", "2i", 0.0464, 0.3495, 0.0628], ["O", "2i", 0.059, 0.0164, 0.1902], ["O", "2i", 0.0622, 0.2691, 0.7804], ["O", "2i", 0.0609, 0.8202, 0.5325], ["O", "2i", 0.1226, 0.4908, 0.3942], ["O", "2i", 0.2351, 0.4953, 0.6843], ["O", "2i", 0.3124, 0.7345, 0.7909], ["O", "2i", 0.3298, 0.7427, 0.2686], ["O", "2i", 0.3327, 0.222, 0.2778], ["O", "2i", 0.3351, 0.5136, 0.1148], ["O", "2i", 0.3417, 0.9836, 0.6249], ["O", "2i", 0.46, 0.1928, 0.0179], ["O", "2i", 0.4651, 0.674, 0.4966]], "relaxed_in": "r²SCAN+rVV10", "starting_structure": "a calculated one from the Materials Project"}, "ground_state": {"method": "r²SCAN+rVV10", "program": "dft", "energy_above_hull_meV_per_atom": 5, "magnetic_order": "none"}, "notes_on_the_results": {"notes": ["The conductivity isn't settled, since much of the heat would pass by tunnelling between modes, which this method overestimates in a crystal of weakly bound layers, chains or molecules.", "The solution itself came to 1.15 W/(m K), as a mean over directions. That and the figures below may be far off, and count as no values. The force constants were fitted to the forces in 142 randomly displaced supercells, with Born charges found by perturbation theory with r²SCAN.", "By direction, the solution came to 1.35 W/(m K) along a, 1.06 along b and 1.02 along c, and its principal values are 0.97, 1.06 and 1.42. The lowest lies 19° from the normal to a and b. The lowest isn't settled, since much of it is tunnelling between modes, which this method overestimates across weakly bound layers or chains.", "The heat capacity is 2.56 MJ/(m³ K). In displacements as large as classical thermal motion's, the cubic forces are 22% of the harmonic ones. The strongest bonds set that figure, which says little of a loosely held atom. Over all the modes, most of which carry little heat, the phonons' widths are on average 5.8% of their frequencies. Four-phonon collisions make 17% of the scattering of those that carry the heat.", "Half of the heat is carried by phonons below 34 cm⁻¹, and nine tenths below 171, in a spectrum that reaches 841 and whose widest gap runs from 480 to 539. Half is carried by free paths of over 16 nm, in modes that hold 0.30% of the heat capacity. Half is carried by phonons that are faster than 2.2 km/s, and half by those that live longer than 6.3 ps. These medians follow whichever modes still carry the heat, so more scattering can raise them.", "By frequency, in steps of 50 cm⁻¹ from zero, the shares of the heat are 75, 10, 3, 3, 1, 1, 1 and 1%, with 5% above 400. By branch, counted from the lowest at each wavevector, the first 6 carry 25, 28, 23, 2, 1 and 1%, and the other 114 together 20%.", "These are the 8 modes with the largest shares of the heat on this mesh of 175 wavevectors, each with its number of equivalent wavevectors, its frequency, speed and lifetime, and their joint share: branch 3 at q = (1/7, 0, 0), ×2, 34 cm⁻¹, 4.3 km/s, 12 ps, 5.2%; branch 3 at q = (0, 0, 1/5), ×2, 24 cm⁻¹, 3.6 km/s, 12 ps, 3.1%; branch 2 at q = (0, 0, 1/5), ×2, 16 cm⁻¹, 2.4 km/s, 27 ps, 3.1%; branch 2 at q = (1/7, 0, 0), ×2, 17 cm⁻¹, 2.5 km/s, 21 ps, 2.9%; branch 1 at q = (0, 1/5, 0), ×2, 16 cm⁻¹, 2.0 km/s, 25 ps, 2.7%; branch 3 at q = (1/7, 1/5, 0), ×2, 38 cm⁻¹, 4.0 km/s, 7.2 ps, 2.7%; branch 3 at q = (0, 1/5, 0), ×2, 32 cm⁻¹, 3.6 km/s, 7.7 ps, 2.6%; branch 1 at q = (1/7, 0, 0), ×2, 17 cm⁻¹, 2.4 km/s, 20 ps, 2.6%. The modes nearest Γ also stand for the longer waves that the mesh misses, so their shares, and those of the lowest frequencies, depend on the mesh. The four-phonon rates are sampled at random, so the lifetime and share of a mode that is scattered mostly that way can be far off.", "It would be 13% higher without four-phonon scattering, the same with one isotope of each element, and the same by relaxation times. Tunnelling between modes gives 45% of it, or 0.52 W/(m K), which is left out of the shares of the heat above. Our own correction for the longest sound waves, which phono3py's mesh samples poorly, gives 11% of the conductivity. In grains of 100 nm, whose walls scatter every phonon, it is 1.03 W/(m K), or 90% as much. That includes 0.52 W/(m K) of tunnelling, which was calculated again with the walls' scattering added to the modes' widths. Of the heat in those grains, tunnelling aside, half is carried below 38 cm⁻¹ and nine tenths below 216, and the lowest three branches carry 70%. Tunnelling isn't calculated again for the mean values without four-phonon scattering and with one isotope of each element, but is held at 0.52 W/(m K).", "By the fitted force constants, the lowest optical mode at Γ is 54 cm⁻¹, moving the atoms mostly along b, with 64% of its kinetic energy on Te (21% on Te5 and 16% on Te2), 18% on O and 17% on Y (14% on Y1); and the lowest mode of the waves that double the cell, at q = (0, 0, 1/2), is 27 cm⁻¹, with 62% of its kinetic energy on Te (17% on Te4 and 16% on Te1), 20% on O and 18% on Y. Under 40 cm⁻¹ the fit can be off by tens of cm⁻¹, and can hide a weak instability. A mode can be low because its atoms are heavy, so these shares needn't show which atom is held most loosely.", "At 600 K its phonons are strongly damped. Heat then also shifts their frequencies, which is left out, and can change the value by a third or more.", "A separate calculation of its harmonic spectrum, by frozen waves, found no imaginary mode at its own wavevectors."]}, "run_times": {"this_property": ["Drawing of randomly displaced supercells: 10 s on 4 vCPUs (AMD EPYC).", "r²SCAN+rVV10 single point, 146 runs: from 9 s (160 atoms, 1 k-point) to 98 s (200 atoms, 4 k-points) on 16 vCPUs, summing to 69 min.", "r²SCAN DFPT permittivity and Born charges with their ground state (40 atoms, 18 k-points, further k-points of its own for the field's response): 38 s on 16 vCPUs (AMD EPYC).", "phono3py and FourPhonon, phonon Boltzmann transport with three-phonon scattering and randomly sampled four-phonon processes, after a fit of force constants to given forces (40 atoms, 175 three-phonon q-points): 61 min on 16 vCPUs (AMD EPYC).", "Together these used 35 vCPU-hours."]}}